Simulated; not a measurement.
{"material": "amorphous Si₆₁Ca₃₉ oxide", "nominal_atomic_percent": {"Ca": 14.94, "O": 61.69, "Si": 23.37}, "how_its_cells_were_made": "The learned potential PET-MAD-S 1.6 cooled 6 melts of about 100 atoms (starting temperature 3700 to 4300 K) at 82 to 94 K/ps, with its pressure corrected to DFT's, to 45% of their starting temperature, and then to 300 K in a few ps. VASP, in r²SCAN+rVV10 without spin, then relaxed each glass's atoms and volume at 0 K. Springs kept the hot anions from pairing. So fast a quench leaves more disorder than a real glass has, and the composition may really crystallise or unmix.", "cell": "Number 5 of 6. One cell's values scatter about the glass's.", "atoms_in_the_cell": {"Ca": 15, "O": 61, "Si": 23}, "structure": {"method": "A learned potential's quench, last relaxed in r²SCAN+rVV10 by our DFT code.", "cubic_cell_side_angstrom": 11.07, "positions_angstrom": {"Ca": [[5.69, 7.93, 3.62], [3.21, 2.37, 3.47], [6.21, 6.35, 8.85], [10.27, 10.96, 9.19], [6.92, 8.52, 0.2], [10.78, 2.66, 5.35], [10.29, 3.06, 8.42], [9.3, 10.23, 1.79], [4.47, 3.33, 0.09], [3.28, 10.88, 6.15], [8.88, 7.3, 6.86], [10.39, 2.54, 1.7], [3.44, 8.07, 0.75], [6.61, 10.74, 7.39], [1.69, 5.59, 8.86]], "O": [[9.91, 1.11, 7.16], [0.5, 7.55, 7.22], [0.14, 6.17, 5.09], [1.13, 10.18, 7.81], [8.13, 0.06, 5.37], [6.97, 2.3, 10.9], [7.16, 2.29, 4.5], [6.16, 4.69, 10.35], [0.83, 6.27, 2.57], [4.94, 3.39, 4.92], [10.78, 3.99, 3.54], [7.43, 5.61, 7.2], [9.77, 6.79, 0.15], [9.2, 3.76, 6.49], [1.18, 8.61, 4.86], [2.52, 8.16, 8.89], [3.8, 9.91, 10.3], [3.41, 4.28, 6.75], [7.7, 7.59, 4.87], [7.79, 8.21, 2.29], [9.07, 1.07, 3.08], [5.26, 9.29, 1.78], [4.61, 9.92, 7.93], [4.81, 3.81, 2.22], [5.31, 0.97, 5.98], [10.75, 10.76, 5.21], [8.08, 3.6, 8.84], [6.57, 3.09, 6.92], [3.17, 4.86, 4.04], [3.15, 1.42, 10.49], [4.58, 7.42, 7.73], [0.09, 4.6, 0.72], [9.12, 9.31, 10.89], [7.69, 0.29, 9.24], [1.83, 6.57, 0.05], [5.07, 7.91, 10.06], [4.32, 6.57, 2.28], [8.28, 7.53, 9.2], [2.36, 10.47, 1.16], [0.94, 3.78, 7.22], [2.63, 6.81, 6.07], [2.74, 1.92, 7.94], [4.39, 8.7, 5.31], [4.65, 0.69, 1.22], [7.05, 10.87, 0.73], [2.13, 2.25, 5.43], [0.49, 10.17, 2.78], [4.97, 6.09, 5.5], [9.35, 6.21, 3.25], [9.13, 9.61, 7.18], [9.8, 8.75, 3.79], [1.31, 1.6, 2.26], [2.57, 4.57, 1.58], [2.85, 0.05, 3.75], [2.58, 3.77, 9.79], [9.31, 1.04, 0.16], [8.75, 4.27, 0.12], [0.63, 1.77, 9.65], [10.55, 5.16, 9.3], [10.97, 8.45, 9.45], [6.53, 0.09, 3.24]], "Si": [[5.98, 2.36, 5.62], [3.49, 0.05, 0.18], [3.86, 5.06, 2.52], [9.51, 10.89, 6.3], [2.3, 3.04, 6.81], [9.54, 7.99, 10.11], [1.35, 5.57, 1.18], [10.02, 5.25, 10.79], [4.13, 4.71, 5.36], [0.05, 9.56, 4.21], [10.8, 5.58, 3.59], [7.77, 0.9, 4.0], [1.13, 7.25, 5.74], [8.6, 7.63, 3.55], [4.15, 8.75, 8.94], [4.17, 7.39, 6.17], [7.79, 0.86, 10.72], [1.79, 0.09, 2.56], [5.82, 10.78, 1.83], [7.84, 4.08, 7.23], [7.45, 3.76, 10.33], [2.14, 2.24, 9.46], [1.07, 8.7, 8.33]]}}, "density": {"method": "The volume that VASP's r²SCAN+rVV10 gave after the learned potential's quench.", "known_error": "It was 4% from the measured density (root mean square) in 45 oxide glasses and dense films.", "g_per_cm3": 2.72}, "thermal_conductivity": {"method": "Calculated by the harmonic theory of Allen and Feldman, in r²SCAN+rVV10 without spin, by our plane-wave PAW DFT code. That relaxed the cell's atoms again at its volume, to 0.003 eV/Å, and found its force constants by perturbation theory, at 500 eV and Γ. They were interpolated to 4×4×4 wavevectors, with the long-ranged forces of the Born charges. A mode's diffusivity sums its couplings to the others by the heat flux, and we gave that sum's delta function a Gaussian's standard deviation of 1.3 meV, which is four spacings of the lower half of the modes. The modes have Bose–Einstein statistics, and the structure is frozen at every temperature. Anharmonicity, the long free paths of sound waves, any electrons' heat and a film's interfaces are left out.", "known_error": "It usually reads low, and it failed its check on films. For about 55 bulk oxide glasses at room temperature, it gave a median 0.8 of the measured value, and 0.65 to 1.1 for eight in ten. About a quarter of those were measured as diffusivities, which we multiplied by our own heat capacities. For 19 oxide and nitride films the median was 0.8 too, but that range was 0.5 to 1.6, and it predicted the changes between one laboratory's films no better than assuming none. In–Zn and In–Ga–Zn oxides read 0.45 to 0.75, and no oxide of Hf or Zr could be checked. Other temperatures are nearly unchecked, and the cold values can be much lower still, as Si₃N₄'s was at 100 K.", "at_300_k_w_per_m_k": 0.867, "along_x_y_and_z_at_300_k_w_per_m_k": [0.868, 0.775, 0.957], "by_temperature_w_per_m_k": {"100 K": 0.469, "150 K": 0.632, "200 K": 0.739, "250 K": 0.813, "300 K": 0.867, "400 K": 0.941, "500 K": 0.987, "600 K": 1.02}}, "dielectric_response": {"method": "Perturbation theory in r²SCAN+rVV10 by our DFT code, on a shifted 2×2×2 mesh, with the ions' part from the harmonic modes at Γ. One soft mode can dominate that part in a cell.", "known_error": "These weren't themselves checked against measurements. In 356 oxide cells both constants were a median 2% above those of a method in VASP, whose static constant erred by about 25% against measured oxides. That one was 1.6 to 1.8 times too high for five of nine films with much La or Zr, and only 0.4 to 0.6 of the four highest measured constants, those of Nb₂O₅, SrTa₂O₆, LaLuO₃ and a bismuth borate.", "electronic_dielectric_constant": 2.59, "static_dielectric_constant": 7.63, "mean_born_charges_e": {"Ca": 2.36, "O": -1.75, "Si": 3.1}}, "run_times": ["r²SCAN+rVV10 relaxation, perturbation theory with a field and Allen–Feldman sums in our DFT code (99 atoms): 398 s on 16 vCPUs (AMD EPYC)."]}